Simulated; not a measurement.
{"formula": "Ca2Ni4Ge3Si", "space_group": "P-4m2", "property": "Bader charges", "method": {"name": "r²SCAN, with Bader's analysis of the density", "program": "our DFT code", "known_error": "In our tests on over 100 crystals, our DFT code's and VASP's mean charges of an element differed by 0.01 e in the median, and by about 0.3 e at most, in perchlorates, where our DFT code's match a calculation with all the electrons."}, "notes": ["Sites are numbered by element in the order of the structure's list, and are given only where an element's atoms differ by 0.05 e or more.", "A Bader charge is not an oxidation state: in a salt it's usually smaller, and in an alloy it also counts how the atoms share the space.", "Our own script averages the atoms' charges, and gives any maximum of the density on a bond between two like atoms of a non-metal or metalloid to those atoms.", "Electrons between the atoms, as in an electride, count as an atom's unless the density has a maximum there."], "structure": {"cell": {"a": 4.025, "c": 9.746}, "sites": [["Ca", "2g", 0, 0.5, 0.2519], ["Ni", "1a", 0, 0, 0], ["Ni", "1b", 0.5, 0.5, 0], ["Ni", "2g", 0, 0.5, 0.6244], ["Ge", "1c", 0.5, 0.5, 0.5], ["Ge", "2g", 0, 0.5, 0.8719], ["Si", "1d", 0, 0, 0.5]], "relaxed_in": "r²SCAN", "starting_structure": "a calculated one from the Alexandria database"}, "values": {"mean_charges_e": {"Ca": 1.39, "Ni": -0.48, "Ge": -0.31, "Si": 0.05}, "charges_of_unlike_sites_e": {"Ni1": -0.29, "Ni2": -0.29, "Ni3": -0.66, "Ge1": -0.13, "Ge2": -0.4}, "mean_basin_volumes_Å3": {"Ca": 12.8, "Ni": 15.1, "Ge": 18.5, "Si": 16.2}}, "ground_state": {"method": "r²SCAN", "program": "our DFT code", "energy_above_hull_meV_per_atom": 33, "magnetic_order": "none"}, "run_times": {"this_property": ["Our DFT code, r²SCAN single point with Bader charges (10 atoms, 576 k-points): 50 s on 4 vCPUs (AMD EPYC)."]}}